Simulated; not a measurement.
{"formula": "SrCuNpS3", "space_group": "Cmcm", "property": "magnetic ordering temperature, exchange couplings and magnons", "method": {"name": "r²SCAN fit to collinear orders' energies, with a classical Monte Carlo", "program": "The DFT code and UppASD 6.0.2", "known_error": "Our tests had too few crystals with such spins to give its error."}, "notes": ["These values belong to the calculated collinear order, which may well not be the real one, and another order would have others.", "The couplings are from the energies of collinear orders, with the relaxed crystal held. 12 runs were made, in cells of up to 24 atoms. The k-meshes have 40 to 80 points.", "The Curie–Weiss temperature is much rougher than an ordering temperature, and can have the wrong sign where couplings compete.", "With the same couplings, quantum spins S would have mean-field and Curie–Weiss temperatures (S + 1)/S times as large as these classical ones.", "The remaining notes are on the crystal's structure and ground state.", "A partly filled 5f shell has several states in r²SCAN, and a calculation can end in one that is up to 0.1 eV per atom above the lowest, with another gap and another ranking of the magnetic orders.", "The ground state's moments on neptunium are the spins alone, without the orbital moments that spin–orbit coupling brings. The real moments on neptunium, and their order, may be quite different, or they may vanish.", "r²SCAN puts the filled 5f levels of neptunium too high and the empty ones too low, so the real gap may be much wider than r²SCAN's.", "With spin–orbit coupling a gap in r²SCAN is usually too narrow, so it needn't be nearer the real one than the gap without.", "r²SCAN can choose the wrong magnetic order, or give one to a crystal that really has none."], "caution": "Some of these results are doubtful; see the notes after them.", "structure": {"cell": {"a": 3.992, "b": 13, "c": 10.55}, "sites": [["Sr", "4c", 0, 0.2516, 0.25], ["Cu", "4c", 0, 0.5279, 0.25], ["Np", "4a", 0, 0, 0], ["S", "4c", 0, 0.9244, 0.25], ["S", "8f", 0, 0.3617, 0.5772]], "relaxed_in": "r²SCAN", "starting_structure": "a calculated one from the Alexandria database"}, "values": {"curie_temperature_K": null}, "ground_state": {"method": "r²SCAN", "program": "dft", "energy_above_hull_meV_per_atom": 2, "magnetic_order": "ferromagnetic", "kind_of_order_is_decided_in_this_method": false}, "notes_on_the_results": {"notes": ["Because of the f moments of Np, none of the figures below is given as a value.", "They are fitted to E = −Σ J e·e over pairs of unit vectors, so a positive J favours parallel spins. There are 4 couplings, out to 6.8 Å, which take in those of longer bonds. Of the couplings, 1 is too small to tell from none, and taken as none. The model lacks a coupling between spins two steps apart along a row of neighbours, at 8.0 Å, which no order in a merely doubled cell can show. The fit misses the energies by 0.06 meV per spin, where those energies span 19 meV per spin. The spins are Np 4.0 μB, by the orders' net moments. Spin–orbit coupling is left out, and the functional describes the f moments of Np badly, so what follows may be far from the truth.", "The chief couplings in meV, each with the first atom's number of such neighbours: Np–Np +6.74 (2 at 3.99 Å), +2.99 (2 at 5.28 Å), −0.65 (4 at 6.62 Å).", "All of one atom's couplings add up to: Np +16.9 meV.", "In the model this order is stable against every small turn, so no spiral, canting or other order lies lower. But the coupling that the model lacks, two steps along a row, can turn such an order into a spiral, and usually lowers the ordering temperature. So a spiral isn't ruled out for the crystal.", "In a classical Monte Carlo (UppASD) it orders at 22 K, against 65 K in mean field. In one direction its order has next to no stiffness, since its layers or chains are hardly coupled or since couplings cancel, and a lone layer or chain of such spins never quite orders. So the Monte Carlo's figure is only an estimate: the temperature at which the order spreads across the finite sample that was simulated, or across one of its layers. Whether and where the real crystal orders would depend on its anisotropy and on quantum fluctuations, which are left out. The Curie–Weiss temperature is +65 K for these classical spins.", "Magnons, by UppASD's linear spin-wave theory without anisotropy: their band is 19 meV wide, and some spins twist almost freely, at least in one direction, so no stiffness is given for the long waves.", "The remaining notes are on the crystal's structure and ground state.", "The magnetic order is undecided, since the lowest states are too close to rank with confidence.", "The gap depends on the order: in r²SCAN and on the same k-points, another state, with opposed spins and no net moment, has a gap that is 0.19 eV wider."]}, "run_times": {"this_property": ["r²SCAN single point, 2 runs (12 atoms, 80 k-points, spin-polarised): 2.2 to 3.2 min each on 4 vCPUs (Intel Xeon).", "r²SCAN single point, 10 runs (24 atoms, 40 k-points, spin-polarised): 79 s to 11 min each on 16 vCPUs (Intel Xeon), summing to 50 min.", "UppASD, classical Heisenberg Monte Carlo temperature scan with the model's ground state and spin waves (2 spins and 8 couplings per cell, supercells of some thousands of spins): 22 s on 16 vCPUs (AMD EPYC).", "Together these used 14 vCPU-hours."]}}